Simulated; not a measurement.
{"formula": "TlSmP2Se6", "space_group": "P2_1", "property": "electric field gradients and quadrupole couplings", "method": {"name": "r²SCAN+rVV10", "program": "our DFT code", "known_error": "In our tests on 74 crystals, 83 quadrupole couplings of various elements lay typically 10% from the measured ones, and within 25% four times in five, though small ones can be far off."}, "notes": ["The gradients are for atoms at rest. Vzz is the tensor's principal value of largest size. A site's number counts its element's sites in the structure's order.", "Spin–orbit coupling is left out, which can move the gradients at and beside Tl. In our tests it moved some heavy elements' by next to nothing, and Bi's in Bi₂Se₃ by over half.", "We haven't compared a gradient at Tl with measurement, so the known error doesn't cover it.", "The remaining notes are on the crystal's structure and ground state.", "Sm is calculated as trivalent, with its 4f electrons held in the core, so their moment and levels are left out. Its PAW file is pslibrary's, regenerated with an added f projector that was set by agreement with VASP.", "Sm's empty 4f level may really lie below the conduction band, and narrow the gap.", "The gap in r²SCAN+rVV10 is typically 20 to 30% too narrow, by our tests.", "The ground state's values with spin–orbit coupling are our DFT code's without it, plus the changes that VASP finds in r²SCAN, since our DFT code can't add it with our PAW files that hold 4f electrons in the core."], "caution": "Some of these results are doubtful; see the notes after them.", "values": {"sites": {"Tl": {"Vzz_1e21_V_per_m2": 4.87, "asymmetry": 0.24}, "Sm": {"Vzz_1e21_V_per_m2": null}, "P1": {"Vzz_1e21_V_per_m2": -1.56, "asymmetry": 0.87, "Vzz_axis": "at 44° to its shortest bond (to Se)"}, "P2": {"Vzz_1e21_V_per_m2": 1.6, "asymmetry": 0.94, "Vzz_axis": "at 81° to its shortest bond (to Se)"}, "Se1": {"Vzz_1e21_V_per_m2": 44.5, "asymmetry": 0.22}, "Se2": {"Vzz_1e21_V_per_m2": 43.0, "asymmetry": 0.17}, "Se3": {"Vzz_1e21_V_per_m2": 43.0, "asymmetry": 0.24}, "Se4": {"Vzz_1e21_V_per_m2": 44.7, "asymmetry": 0.2}, "Se5": {"Vzz_1e21_V_per_m2": 42.6, "asymmetry": 0.13}, "Se6": {"Vzz_1e21_V_per_m2": 41.9, "asymmetry": 0.03}}}, "structure": {"cell": {"a": 6.797, "b": 7.61, "c": 10.147, "beta": 90.78}, "sites": [["Tl", "2a", 0.1865, 0, 0.4923], ["Sm", "2a", 0.2876, 0.7809, 0.9979], ["P", "2a", 0.1874, 0.2876, 0.8211], ["P", "2a", 0.3104, 0.5066, 0.6991], ["Se", "2a", 0.0889, 0.6926, 0.2617], ["Se", "2a", 0.0969, 0.7151, 0.7275], ["Se", "2a", 0.1347, 0.4085, 0.0168], ["Se", "2a", 0.3487, 0.411, 0.5035], ["Se", "2a", 0.4242, 0.0887, 0.8231], ["Se", "2a", 0.4275, 0.0887, 0.1805]], "relaxed_in": "r²SCAN+rVV10", "starting_structure": "a calculated one from the Materials Project"}, "ground_state": {"method": "r²SCAN+rVV10", "program": "our DFT code", "energy_above_hull_meV_per_atom": 0, "magnetic_order_without_4f_moments": "none"}, "notes_on_the_results": {"notes": ["In 10²¹ V/m², Vzz comes out as −5.42 (asymmetry 0.86) at Sm. That isn't given as a value, since the 4f electrons are frozen as a round shell, which leaves out their own gradient.", "By Löwdin's projections, P1's p orbital along the axis of Vzz holds 1.05 electrons, and the two across it 0.99 each on average; P2's p orbital along the axis of Vzz holds 1.01 electrons, and the two across it 1.01 each on average. These counts move charge from anions to cations, so they compare only between sites with like neighbours, and to about 0.03 electron. In our tests an imbalance of under 0.2 electron followed the gradient poorly.", "Where the asymmetry is near 1, Vzz's sign and axis say little."]}, "run_times": {"this_property": ["Our DFT code, r²SCAN+rVV10 single point with electric field gradients (20 atoms, 72 k-points): 36 s on 16 vCPUs (AMD EPYC).", "Our DFT code, r²SCAN+rVV10 single point (20 atoms, 72 k-points): 39 s on 16 vCPUs (AMD EPYC).", "Together these used 20 vCPU-minutes."]}}